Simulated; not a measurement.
{"formula": "SrAu3Ga", "space_group": "P6_3/mmc", "property": "Bader charges", "method": {"name": "r²SCAN, with Bader's analysis of the density", "program": "our DFT code", "known_error": "In our tests on over 100 crystals, our DFT code's and VASP's mean charges of an element differed by 0.01 e in the median, and by about 0.3 e at most, in perchlorates, where our DFT code's match a calculation with all the electrons."}, "notes": ["A Bader charge is not an oxidation state: in a salt it's usually smaller, and in an alloy it also counts how the atoms share the space.", "Our own script averages the atoms' charges, and gives any maximum of the density on a bond between two like atoms of a non-metal or metalloid to those atoms.", "Electrons between the atoms, as in an electride, count as an atom's unless the density has a maximum there.", "The values leave out spin–orbit coupling."], "caution": "The crystal's structure or ground state is in some doubt; see the notes after the results.", "values": {"mean_charges_e": {"Sr": 1.48, "Au": -0.71, "Ga": 0.65}, "mean_basin_volumes_Å3": {"Sr": 18.2, "Au": 26.2, "Ga": 13.2}}, "structure": {"cell": {"a": 6.611, "c": 5.815}, "sites": [["Sr", "2c", "1/3", "2/3", 0.25], ["Au", "6h", 0.8078, 0.6156, 0.25], ["Ga", "2a", 0, 0, 0]], "relaxed_in": "r²SCAN", "starting_structure": "a calculated one from the Alexandria database"}, "ground_state": {"method": "r²SCAN", "program": "our DFT code", "energy_above_hull_meV_per_atom": 33, "magnetic_order": "none"}, "notes_on_the_results": {"notes": ["The remaining notes are on the crystal's structure and ground state.", "Another structure of this formula, one from Alexandria in space group I4mm, lies 10 meV per atom below the crystal."]}, "run_times": {"this_property": ["Our DFT code, r²SCAN single point with Bader charges (10 atoms, 576 k-points): 47 s on 4 vCPUs (Intel Xeon)."]}}